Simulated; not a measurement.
{"formula": "K(NH3)2NH2", "space_group": "C222_1", "property": "infrared spectrum", "method": {"name": "r²SCAN+rVV10, from the harmonic vibrations at Γ and the Born charges, with the response to a field in r²SCAN", "program": "dft", "known_error": "In our tests of r²SCAN on 200 measured infrared and Raman lines of 41 crystals, half of the frequencies were within 1.6% and nine in ten within 7%, soft ones worst, but no intensity was compared with a measurement."}, "notes": ["By symmetry, the optical modes are 17A, seen in Raman spectra alone; and 18B1 + 17B2 + 17B3, seen in both Raman and infrared spectra.", "Only a few kinds of bond are examined in naming a mode's motion, so it may also stretch others.", "The lines are at their harmonic, transverse frequencies. Stability away from Γ wasn't calculated. Intensities are areas, averaged over directions and for a mole of the formula as it's written. A relative one has the largest as 100, and is null where symmetry forbids the line. Brackets give the direction of the field that is absorbed. Only the main shares of the kinetic energy are given.", "Harmonic stretches of bonds to H lie several per cent above the real ones.", "The remaining notes are on the crystal's structure and ground state.", "The gap in r²SCAN+rVV10 is typically 20 to 30% too narrow, by our tests."], "values": {"infrared_active_lines": 52, "strongest_line_cm-1": 3172, "its_intensity_km_per_mol": 1229, "total_intensity_km_per_mol": 4006, "highest_polar_longitudinal_frequency_cm-1": 3475, "lines": [{"frequency_cm-1": 75, "symmetry": "A", "relative_intensity": null, "raman_active": true, "kinetic_energy": "N 48%, K 41%", "motion": "shifts NH₃ groups"}, {"frequency_cm-1": 91, "symmetry": "B2 (∥ b)", "relative_intensity": 2, "raman_active": true, "kinetic_energy": "N 55%, K 31%"}, {"frequency_cm-1": 99, "symmetry": "B1 (∥ c)", "relative_intensity": 0, "raman_active": true, "kinetic_energy": "N 48%, K 35%, H 17%"}, {"frequency_cm-1": 105, "symmetry": "B1 (∥ c)", "relative_intensity": 0, "raman_active": true, "kinetic_energy": "N 54%, K 37%"}, {"frequency_cm-1": 109, "symmetry": "A", "relative_intensity": null, "raman_active": true, "kinetic_energy": "K 46%, N 45%"}, {"frequency_cm-1": 118, "symmetry": "B1 (∥ c)", "relative_intensity": 2, "raman_active": true, "kinetic_energy": "N 51%, K 40%", "motion": "shifts NH₃ groups"}, {"frequency_cm-1": 121, "symmetry": "B3 (∥ a)", "relative_intensity": 0, "raman_active": true, "kinetic_energy": "N 40%, K 34%, H 26%"}, {"frequency_cm-1": 140, "symmetry": "A", "relative_intensity": null, "raman_active": true, "kinetic_energy": "N 77%, H 16%", "motion": "shifts NH₃ groups"}, {"frequency_cm-1": 143, "symmetry": "B2 (∥ b)", "relative_intensity": 9, "raman_active": true, "kinetic_energy": "N 76%, H 17%"}, {"frequency_cm-1": 155, "symmetry": "B3 (∥ a)", "relative_intensity": 0, "raman_active": true, "kinetic_energy": "K 66%, N 25%"}, {"frequency_cm-1": 157, "symmetry": "B1 (∥ c)", "relative_intensity": 0, "raman_active": true, "kinetic_energy": "N 76%"}, {"frequency_cm-1": 161, "symmetry": "B3 (∥ a)", "relative_intensity": 0, "raman_active": true, "kinetic_energy": "N 67%, H 32%", "motion": "shifts NH₃ groups"}, {"frequency_cm-1": 181, "symmetry": "B3 (∥ a)", "relative_intensity": 0, "raman_active": true, "kinetic_energy": "H 58%, N 33%"}, {"frequency_cm-1": 182, "symmetry": "B2 (∥ b)", "relative_intensity": 8, "raman_active": true, "kinetic_energy": "N 83%, H 16%", "motion": "shifts NH₃ groups"}, {"frequency_cm-1": 190, "symmetry": "A", "relative_intensity": null, "raman_active": true, "kinetic_energy": "N 81%, H 16%", "motion": "shifts NH₃ groups"}, {"frequency_cm-1": 201, "symmetry": "B1 (∥ c)", "relative_intensity": 2, "raman_active": true, "kinetic_energy": "N 70%, H 19%"}, {"frequency_cm-1": 206, "symmetry": "B2 (∥ b)", "relative_intensity": 0, "raman_active": true, "kinetic_energy": "N 64%, H 21%, K 15%", "motion": "shifts NH₃ groups"}, {"frequency_cm-1": 207, "symmetry": "B1 (∥ c)", "relative_intensity": 4, "raman_active": true, "kinetic_energy": "N 73%, K 16%"}, {"frequency_cm-1": 217, "symmetry": "B2 (∥ b)", "relative_intensity": 0, "raman_active": true, "kinetic_energy": "N 67%, H 32%", "motion": "shifts NH₂ groups"}, {"frequency_cm-1": 218, "symmetry": "B3 (∥ a)", "relative_intensity": 0, "raman_active": true, "kinetic_energy": "N 65%, K 19%, H 16%", "motion": "shifts NH₃ groups"}, {"frequency_cm-1": 219, "symmetry": "A", "relative_intensity": null, "raman_active": true, "kinetic_energy": "N 77%, H 20%", "motion": "shifts NH₂ groups"}, {"frequency_cm-1": 238, "symmetry": "B1 (∥ c)", "relative_intensity": 0, "raman_active": true, "kinetic_energy": "H 83%, N 15%"}, {"frequency_cm-1": 246, "symmetry": "B3 (∥ a)", "relative_intensity": 6, "raman_active": true, "kinetic_energy": "N 64%, K 26%", "motion": "shifts NH₂ groups"}, {"frequency_cm-1": 251, "symmetry": "B2 (∥ b)", "relative_intensity": 2, "raman_active": true, "kinetic_energy": "H 66%, N 34%"}, {"frequency_cm-1": 350, "symmetry": "A", "relative_intensity": null, "raman_active": true, "kinetic_energy": "H 90%", "motion": "turns NH₃ groups"}, {"frequency_cm-1": 352, "symmetry": "B1 (∥ c)", "relative_intensity": 11, "raman_active": true, "kinetic_energy": "H 92%", "motion": "turns NH₂ groups"}, {"frequency_cm-1": 367, "symmetry": "B2 (∥ b)", "relative_intensity": 4, "raman_active": true, "kinetic_energy": "H 94%", "motion": "turns NH₃ groups"}, {"frequency_cm-1": 403, "symmetry": "B2 (∥ b)", "relative_intensity": 12, "raman_active": true, "kinetic_energy": "H 90%", "motion": "turns NH₃ groups"}, {"frequency_cm-1": 411, "symmetry": "B1 (∥ c)", "relative_intensity": 1, "raman_active": true, "kinetic_energy": "H 93%", "motion": "turns NH₃ groups"}, {"frequency_cm-1": 425, "symmetry": "B3 (∥ a)", "relative_intensity": 2, "raman_active": true, "kinetic_energy": "H 96%", "motion": "turns NH₃ groups"}, {"frequency_cm-1": 481, "symmetry": "A", "relative_intensity": null, "raman_active": true, "kinetic_energy": "H 99%", "motion": "turns NH₂ groups"}, {"frequency_cm-1": 496, "symmetry": "B1 (∥ c)", "relative_intensity": 0, "raman_active": true, "kinetic_energy": "H 99%"}, {"frequency_cm-1": 499, "symmetry": "B3 (∥ a)", "relative_intensity": 2, "raman_active": true, "kinetic_energy": "H 99%", "motion": "turns NH₃ groups"}, {"frequency_cm-1": 524, "symmetry": "A", "relative_intensity": null, "raman_active": true, "kinetic_energy": "H 95%", "motion": "turns NH₃ groups"}, {"frequency_cm-1": 557, "symmetry": "B2 (∥ b)", "relative_intensity": 9, "raman_active": true, "kinetic_energy": "H 94%", "motion": "turns NH₂ groups"}, {"frequency_cm-1": 634, "symmetry": "B2 (∥ b)", "relative_intensity": 8, "raman_active": true, "kinetic_energy": "H 95%", "motion": "turns NH₃ groups"}, {"frequency_cm-1": 657, "symmetry": "B3 (∥ a)", "relative_intensity": 3, "raman_active": true, "kinetic_energy": "H 97%", "motion": "turns NH₃ groups"}, {"frequency_cm-1": 674, "symmetry": "B1 (∥ c)", "relative_intensity": 7, "raman_active": true, "kinetic_energy": "H 97%", "motion": "turns NH₃ groups"}, {"frequency_cm-1": 706, "symmetry": "A", "relative_intensity": null, "raman_active": true, "kinetic_energy": "H 96%", "motion": "turns NH₃ groups"}, {"frequency_cm-1": 1171, "symmetry": "B1 (∥ c)", "relative_intensity": 5, "raman_active": true, "kinetic_energy": "H 88%", "motion": "bends NH₃ groups"}, {"frequency_cm-1": 1176, "symmetry": "A", "relative_intensity": null, "raman_active": true, "kinetic_energy": "H 88%", "motion": "bends NH₃ groups"}, {"frequency_cm-1": 1183, "symmetry": "B3 (∥ a)", "relative_intensity": 13, "raman_active": true, "kinetic_energy": "H 89%", "motion": "bends NH₃ groups"}, {"frequency_cm-1": 1223, "symmetry": "B2 (∥ b)", "relative_intensity": 8, "raman_active": true, "kinetic_energy": "H 89%", "motion": "bends NH₃ groups"}, {"frequency_cm-1": 1522, "symmetry": "A", "relative_intensity": null, "raman_active": true, "kinetic_energy": "H 93%", "motion": "bends NH₂ groups"}, {"frequency_cm-1": 1552, "symmetry": "B3 (∥ a)", "relative_intensity": 4, "raman_active": true, "kinetic_energy": "H 93%", "motion": "bends NH₂ groups"}, {"frequency_cm-1": 1651, "symmetry": "B3 (∥ a)", "relative_intensity": 0, "raman_active": true, "kinetic_energy": "H 94%", "motion": "bends NH₃ groups"}, {"frequency_cm-1": 1653, "symmetry": "B1 (∥ c)", "relative_intensity": 0, "raman_active": true, "kinetic_energy": "H 95%", "motion": "bends NH₃ groups"}, {"frequency_cm-1": 1656, "symmetry": "B2 (∥ b)", "relative_intensity": 4, "raman_active": true, "kinetic_energy": "H 95%", "motion": "bends NH₃ groups"}, {"frequency_cm-1": 1666, "symmetry": "A", "relative_intensity": null, "raman_active": true, "kinetic_energy": "H 95%", "motion": "bends NH₃ groups"}, {"frequency_cm-1": 1680, "symmetry": "B3 (∥ a)", "relative_intensity": 0, "raman_active": true, "kinetic_energy": "H 95%", "motion": "bends NH₃ groups"}, {"frequency_cm-1": 1684, "symmetry": "B2 (∥ b)", "relative_intensity": 0, "raman_active": true, "kinetic_energy": "H 95%", "motion": "bends NH₃ groups"}, {"frequency_cm-1": 1685, "symmetry": "B1 (∥ c)", "relative_intensity": 1, "raman_active": true, "kinetic_energy": "H 95%", "motion": "bends NH₃ groups"}, {"frequency_cm-1": 1691, "symmetry": "A", "relative_intensity": null, "raman_active": true, "kinetic_energy": "H 95%", "motion": "bends NH₃ groups"}, {"frequency_cm-1": 3172, "symmetry": "B2 (∥ b)", "relative_intensity": 100, "raman_active": true, "kinetic_energy": "H 95%", "motion": "stretches N–H"}, {"frequency_cm-1": 3176, "symmetry": "B1 (∥ c)", "relative_intensity": 3, "raman_active": true, "kinetic_energy": "H 95%", "motion": "stretches N–H"}, {"frequency_cm-1": 3194, "symmetry": "B3 (∥ a)", "relative_intensity": 3, "raman_active": true, "kinetic_energy": "H 95%", "motion": "stretches N–H"}, {"frequency_cm-1": 3204, "symmetry": "A", "relative_intensity": null, "raman_active": true, "kinetic_energy": "H 95%", "motion": "stretches N–H"}, {"frequency_cm-1": 3377, "symmetry": "B3 (∥ a)", "relative_intensity": 4, "raman_active": true, "kinetic_energy": "H 96%", "motion": "stretches N–H symmetrically"}, {"frequency_cm-1": 3378, "symmetry": "A", "relative_intensity": null, "raman_active": true, "kinetic_energy": "H 96%", "motion": "stretches N–H symmetrically"}, {"frequency_cm-1": 3403, "symmetry": "B1 (∥ c)", "relative_intensity": 16, "raman_active": true, "kinetic_energy": "H 94%", "motion": "stretches N–H"}, {"frequency_cm-1": 3404, "symmetry": "A", "relative_intensity": null, "raman_active": true, "kinetic_energy": "H 94%", "motion": "stretches N–H"}, {"frequency_cm-1": 3409, "symmetry": "B2 (∥ b)", "relative_intensity": 38, "raman_active": true, "kinetic_energy": "H 94%", "motion": "stretches N–H"}, {"frequency_cm-1": 3412, "symmetry": "B3 (∥ a)", "relative_intensity": 10, "raman_active": true, "kinetic_energy": "H 94%", "motion": "stretches N–H"}, {"frequency_cm-1": 3455, "symmetry": "B1 (∥ c)", "relative_intensity": 0, "raman_active": true, "kinetic_energy": "H 92%", "motion": "stretches N–H antisymmetrically"}, {"frequency_cm-1": 3462, "symmetry": "B2 (∥ b)", "relative_intensity": 0, "raman_active": true, "kinetic_energy": "H 92%", "motion": "stretches N–H antisymmetrically"}, {"frequency_cm-1": 3465, "symmetry": "A", "relative_intensity": null, "raman_active": true, "kinetic_energy": "H 92%", "motion": "stretches N–H antisymmetrically"}, {"frequency_cm-1": 3465, "symmetry": "B2 (∥ b)", "relative_intensity": 0, "raman_active": true, "kinetic_energy": "H 92%", "motion": "stretches N–H antisymmetrically"}, {"frequency_cm-1": 3466, "symmetry": "B1 (∥ c)", "relative_intensity": 12, "raman_active": true, "kinetic_energy": "H 92%", "motion": "stretches N–H antisymmetrically"}, {"frequency_cm-1": 3474, "symmetry": "B3 (∥ a)", "relative_intensity": 4, "raman_active": true, "kinetic_energy": "H 92%", "motion": "stretches N–H antisymmetrically"}]}, "structure": {"cell": {"a": 6.699, "b": 9.759, "c": 6.514}, "sites": [["K", "4b", 0, 0.0619, 0.25], ["N", "4a", 0.6783, 0, 0], ["N", "8c", 0.2307, 0.1799, 0.912], ["H", "8c", 0.0818, 0.4968, 0.8783], ["H", "8c", 0.1314, 0.3426, 0.4695], ["H", "8c", 0.2072, 0.2829, 0.9378], ["H", "8c", 0.2438, 0.1649, 0.7574]], "relaxed_in": "r²SCAN+rVV10", "starting_structure": "a calculated one from the Materials Project"}, "ground_state": {"method": "r²SCAN+rVV10", "program": "dft", "energy_above_hull_meV_per_atom": 0, "magnetic_order": "none"}, "notes_on_the_results": {"notes": ["The Born charges, as means over directions and each element's atoms, are 1.13 for K, −1.06 for N and 0.26 for H. A line's dipole needn't follow from the mean Born charges, since their principal values run from −1.89 to −0.65 for N and from −0.26 to 0.91 for H."]}, "run_times": {"this_property": ["r²SCAN+rVV10 finite-difference Γ-point phonons with their ground state (24 atoms, 48 k-points): 95 s on 16 vCPUs (AMD EPYC).", "r²SCAN DFPT permittivity and Born charges with their ground state (24 atoms, 48 k-points, further k-points of its own for the field's response): 12 s on 16 vCPUs (AMD EPYC).", "Together these used 29 vCPU-minutes."]}}